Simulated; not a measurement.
{"formula": "Cs3Pr2YSe6", "space_group": "C2/m", "property": "band gap", "method": {"name": "HSE06, without phonons or spin–orbit coupling", "program": "our DFT code", "known_error": "In our tests on six semiconductors with 4f electrons in the core, HSE06's gap was narrower than the measured one, mostly an edge of absorption, by 0.35 eV on average and by up to 0.6."}, "notes": ["HSE06's band edges were sought on its k-mesh, at points where the ground state's bands lie at or near their edges, and where its own levels pointed to a narrower gap. So a place that symmetry doesn't fix is usually taken from those bands, and is only rough.", "Real 4f levels can lie within the gap, and absorb light below it.", "Coordinates of k are in the reciprocal axes of the conventional cell.", "The remaining notes are on the crystal's structure and ground state.", "Pr is calculated as trivalent, with its 4f electrons held in the core, so their moment and levels are left out. Its PAW file is pslibrary's, regenerated with an added f projector that was set by agreement with VASP."], "structure": {"cell": {"a": 7.498, "b": 12.987, "c": 8.704, "beta": 106.7}, "sites": [["Cs", "2a", 0, 0, 0], ["Cs", "4g", 0, 0.3308, 0], ["Pr", "4h", 0, 0.1665, 0.5], ["Y", "2d", 0, 0.5, 0.5], ["Se", "4i", 0.2404, 0, 0.6922], ["Se", "8j", 0.2255, 0.3382, 0.691]], "relaxed_in": "r²SCAN+rVV10", "starting_structure": "a calculated one from the Alexandria database"}, "values": {"band_gap_eV": 2.59, "gap_type": "indirect", "valence_top_at": "Γ", "conduction_bottom_at": "zone-boundary point k = (0, 1, 0)", "least_direct_gap_eV": 2.96, "least_direct_gap_at": "near k = (0.49, 0.35, −0.48)"}, "ground_state": {"method": "r²SCAN+rVV10", "program": "our DFT code", "energy_above_hull_meV_per_atom": 5, "band_gap_eV": 2.1, "magnetic_order_without_4f_moments": "none"}, "run_times": {"this_property": ["Our DFT code, HSE06 single point with band energies (12 atoms, 3×3×3 k-mesh, bands at 7 k-points): 5.8 min on 16 vCPUs (Intel Xeon)."]}}